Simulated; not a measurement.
{"defect": "a vacancy of O", "passivant": "NH", "place": "0.2 Å into the amorphous Al₂O₃ from interface 1, the upper (001) face of Si under Al₂O₃", "stack": "Al₂O₃ on Si(001)", "series": ["the passivants of one O vacancy (at O107, a vacancy of O) in a stack of Al₂O₃ on Si(001), by the passivant"], "model": "The clean cell has 255 atoms and is 10.9 × 10.9 Å in the plane. It repeats 17 Å of Si and 15 Å of amorphous Al₂O₃, with no vacuum. The cell is a periodic stack of 17 Å of Si(001), at its own r²SCAN lattice in the plane, and 15 Å of amorphous Al₂O₃, of about 3.2 g/cm³. The channel's two faces have 24 Si–O and 4 Si–H bonds, and 2 Si–Si between their own atoms. The film has just enough oxygen to close every shell. The learned potentials NEP89 and PET-MAD melted the film and cooled it over about 110 ps, with restraints that kept the faces' chosen bonds, the layers and a small dipole, and kept it from crystallising. It was chosen from several such quenches for a clean gap and a weak field in the channel, in r²SCAN. r²SCAN made and undid 12 defects in it, to let it settle, and relaxed its atoms and its period. A real interface has many local structures, and this is only one model. The disorder of so small a cell leaves a built-in field of about 0.7 V/nm in the film, in HSE06, which shifts its levels with depth.", "method": "Plane-wave PAW DFT in our DFT code, with waves that fade out about a cutoff of 510 eV and end at 561, the one k-point (¼, ¼, ¼) and 0.01 eV of Gaussian smearing. The meta-GGA r²SCAN and the screened hybrid HSE06 each relaxed all the atoms, at a fixed lattice. The learned potential PET-MAD, which knows no charge, relaxed 52 starts of the bare defect and 86 with the passivant, and proposed their forms. Rough neutral single points, and then the relaxed states' orbitals, suggested which charges could be stable with the Fermi level between about -1.6 and 2.7 eV on HSE06's scale below. No charge past ±4 was tried, nor past ±2 in a cell that differs from the clean one only by an O atom or an added H. r²SCAN relaxed the likeliest forms, and any that were built by rule, with the charge +2, +1, 0, −1 or −2 when bare and 0, −1 or −2 with the passivant. In each charge that the bare defect or the passivated one held, it also relaxed any new form among the lowest two that another learned potential found from those forms and 32 or more distortions. For the bare and the passivated defect that search had two rounds, whose starts and forms are counted together, repeats included. The second had more and other distortions, and handed up to twice as many forms to r²SCAN. HSE06 relaxed the lowest of them, and further starts. Each charge's lowest state was then solved again with a free spin and a search for lower electronic states. A charge counts only if it stays at the defect, and its periodic images are removed by this study's own solution of Komsa and Pasquarello's model for layered dielectrics. The single points are only of the charges that HSE06 holds. So small a cell can't show a shallow level. A layer's band edges are calculated apart, in the same functional on a k-mesh, and lined up by the potential at its inner atoms. They are the bulk material's, and lack a thin layer's confinement, though a monolayer's are those of the lone sheet. A crystal's have r²SCAN's shift from spin–orbit coupling, which nothing else has, and a glass's lie in the tails of its bands. No energy has vibrations or temperature.", "known_errors": "Against 10 measured activation energies of H₂'s reaction with dangling bonds and of the H's loss, with zero-point terms, HSE06 was 0.35 eV off on average (16% of their size). That missed our marks, but beat predicting no change between like cases. The others' mean misses were: HISS 0.36 eV (17%), r²SCAN 0.39 eV (18%). At the Si and Ge of a channel, its barriers counted from H₂ in the gas were on average 0.33 eV too low (21%), and its energies to free an H atom 0.48 eV too high (18%). Some of the measured barriers count from H₂ dissolved in the oxide, which could move that first error by 0.1 eV (6%) either way. Those are all in Si, SiGe, SiC or SiO₂, and no other material's, passivant's or step's energy was checked. r²SCAN's anharmonic X–H stretches were on average 2.6% from 12 measured ones, some of them on free surfaces. That failed our check, as it did no better between like cases than predicting no change. Against 10 measured levels of dangling bonds at Si and SiC under SiO₂, HSE06 was 0.58 eV off on average (28% of the gap). That failed our check, as it did no better between like cases than predicting no change. On Si its +1/0 levels were on average 0.31 eV too low (28%), and its 0/−1 levels 0.13 eV too high (12%). On SiC those of a C adatom over a second-layer C, which may not be the measured centre, were 2.01 eV too high (62%). Against 46 measured levels of main-group defects in bulk crystals, placed in the middle of such stacks' channels, HSE06 gave a value for 43, and was 0.13 eV off on average (7% of the gap). That missed our marks, but beat predicting no change between like cases. Against 24 measured levels of transition metals placed likewise, HSE06 was 0.18 eV off on average (13% of the gap). That passed our check. Against 9 measured levels in insulators, which are less surely assigned, HSE06 gave a value for 7, and was 0.54 eV off on average (8% of the insulator's calculated gap), mostly too low. That missed our marks, but beat predicting no change between like cases. Against 36 measured valence offsets at insulators, HSE06 was 0.73 eV off on average (36% of their size), mostly too low. That missed our marks, but beat predicting no change between like cases. HSE06's isotropic hyperfine couplings were a median of 22% from 9 measured ones. That missed our marks, but beat predicting no change between like cases. This stack's HSE06 barrier for holes from Si into amorphous Al₂O₃, as a mean over its interfaces, is 0.44 eV (14%) under the median of 4 laboratories' measurements, which span 0.8 eV. This stack's HSE06 barrier for electrons from the valence edge of Si into amorphous Al₂O₃, as a mean over its interfaces, is 0.74 eV (22%) under the median of 2 laboratories' measurements. A 4×4 k-mesh moved r²SCAN's formation energies of seven defects by up to 0.03 eV (about 1%) in a stack on Si that is 12 Å wide, and a Si vacancy's by 0.18 eV (about 5%) in one of 11 Å. The search for forms had one round unless the method says two, and it can miss a lower one, above all in a glass. After one round, a harder search put some charge over 0.1 eV lower in r²SCAN in 18 of 70 random defects, by 0.55 eV on average (19% of those formation energies) and up to 1.3. After two, a third round did so in 8 of 50 others, by 0.47 eV on average (23% of those formation energies) and up to 1.0. A state with fewer than two unpaired electrons had our DFT code's light search for lower electronic states, and its standard one lowered none of 180 such states. In 139 defects, VASP's r²SCAN levels on the same structures differed by 0.02 eV on average (0.8% of the first layer's HSE06 gap). In 73 cases drawn at random, a wider search from another seed found a passivated form over 0.1 eV lower in r²SCAN for 21, by up to 3.44 eV (74% of its binding energy). In 69 cases, VASP's r²SCAN binding energy on the same structures differed by 0.03 eV on average (0.5%).", "notes": ["In HSE06's charge −1 the group has come apart, as H257 has left it.", "In HSE06's charge −2 the group has come apart, as H257 has left it.", "Bare: No vacancy was annealed. An ionic glass can close up around an ionised one, so charge +2 may reach lower forms, which would raise its levels. In two bulk cells of amorphous IGZO, anneals gained 0.5 to 0.9 eV, though much of that may have been the glass's own ageing.", "Bare: Other charges were tried only in r²SCAN, which gave none that HSE06 took up. This cell can't show a shallow level.", "Bare: The defect may have further levels in its own layer's wider gap, since a charge whose orbital lies in the bands of Si can't be kept on it here.", "With the passivant: In HSE06's charge −1 and −2 the defect's rebonding has left Si98 short of a bond, about 4 Å away and 0.5 Å into the Si from interface 1, the upper (001) face of Si under Al₂O₃. In charge −1 an unpaired electron is centred there. A carrier on such an atom counts as staying at the defect, but the place given and the model of the images don't follow it there. ", "With the passivant: The defect may have further levels in its own layer's wider gap, since a charge whose orbital lies in the bands of Si can't be kept on it here.", "With the passivant: At a level outside the gap of Si, one of the two charges would in time give its carrier to those bands. It stays at the defect here, since this thin cell's gap is wider or its own atoms hold it."], "conventions": "Edges, levels and orbitals count from each functional's own valence edge of Si, where that layer comes nearest to the bare defect. A built-in field makes that edge vary with depth, which moves any energy that changes the charge. A binding energy is what it takes to remove the passivant, and a reaction energy is negative where passivation gives energy off. An energy at an edge or at mid-gap has the Fermi level there in Si, and each defect in its lowest held charge. Atoms keep their numbers in the clean stack, added ones follow those, and z runs across the layers. Each near atom is at its periodic image nearest the defect, so a bond may cross the cell's edge. An IAO charge is an atom's charge in our DFT code's intrinsic atomic orbitals.", "band_edges_eV": {"HSE06": {"Si": {"valence": 0.0, "conduction": 1.13}, "amorphous Al₂O₃": {"valence": -2.2, "conduction": 3.24}}, "HISS": {"Si": {"valence": 0.0, "conduction": 1.41}, "amorphous Al₂O₃": {"valence": -2.63, "conduction": 3.87}}, "TASK": {"Si": {"valence": 0.0, "conduction": 1.0}, "amorphous Al₂O₃": {"valence": -1.86, "conduction": 4.25}}, "r²SCAN": {"Si": {"valence": 0.0, "conduction": 0.76}, "amorphous Al₂O₃": {"valence": -1.61, "conduction": 2.77}}, "G₀W₀ from HSE06, in the bulk crystal, on HSE06's scale, with no like correction to the defect's levels": {"known_error": "G₀W₀'s edges aren't shown to be better than the hybrids'. It has no vertex terms or vibrations, its gap of Si is 1.41 eV, or 26% over the 1.12 measured at room temperature, and a start from r²SCAN made seven crystals' gaps 6 to 15% narrower.", "Si": {"valence": -0.55, "conduction": 0.86}}}, "binding_energy_eV": {"against a free NH radical": {"with both in charge 0": {"HSE06": 5.33, "HISS": 5.46, "r²SCAN": 5.53}, "at the valence edge": {"HSE06": 5.33, "HISS": 5.46, "r²SCAN": 5.53}, "at mid-gap": {"HSE06": 5.33, "HISS": 5.46, "r²SCAN": 5.53}, "at the conduction edge": {"HSE06": 5.33, "HISS": 5.46, "r²SCAN": 5.53}}}, "reaction_energy_at_mid-gap_eV": {"exchanging atoms with N₂ molecules and H₂ molecules": {"HSE06": -1.86, "HISS": -2.16, "r²SCAN": -2.07}, "from NH₃, giving off H₂": {"HSE06": -0.75, "HISS": -0.93, "r²SCAN": -1.08}}, "effect on the gap of Si": {"bare, it is neutral across the gap; with the passivant, it is neutral across the gap": ["HSE06", "HISS", "TASK", "r²SCAN"]}, "lowest_held_charges_as_the_Fermi_level_rises_through_that_gap": {"bare": {"HSE06": ["0"], "HISS": ["0"], "TASK": ["0"], "r²SCAN": ["0"]}, "passivated": {"HSE06": ["0"], "HISS": ["0"], "TASK": ["0"], "r²SCAN": ["0"]}}, "charge_transition_levels_eV": {"bare": "No deep level was found.", "passivated": {"0/−1, which are never the lowest together in HSE06": {"HSE06": 1.85, "HISS": 1.99, "TASK": 1.19, "r²SCAN": 1.3}, "0/−2": {"HSE06": 1.61, "HISS": 1.87, "TASK": 1.25, "r²SCAN": 1.19}, "−1/−2, which are never the lowest together in HSE06": {"HSE06": 1.37, "HISS": 1.75, "TASK": 1.31, "r²SCAN": 1.07}}}, "agreement_of_the_functionals": {"spread_of_the_binding_energy_at_mid-gap": "0.20 eV, or 4% of HSE06's binding energy", "all_give_the_reaction_with_the_elements_one_sign": true}, "bare_at_mid-gap_in_HSE06": [{"charge": "0", "net_spin_moment_mu_B": 0, "atoms": [{"atom": "Si101", "bonds_angstrom": {"O112": 1.683, "Si90": 2.368, "Si95": 2.393, "Si102": 2.455}, "bond_angles_degrees": [96.6, 105.9, 106.0, 107.5, 118.9, 120.1], "iao_charge": 0.53, "iao_charge_in_the_clean_stack": 1.0}, {"atom": "Si102", "bonds_angstrom": {"O113": 1.68, "Si93": 2.358, "Si94": 2.439, "Si101": 2.455}, "bond_angles_degrees": [97.3, 102.1, 105.0, 108.4, 117.6, 124.9], "iao_charge": 0.52, "iao_charge_in_the_clean_stack": 1.06}, {"atom": "Al202", "bonds_angstrom": {"O245": 1.764, "O183": 1.778, "O112": 1.841, "O113": 1.914, "O234": 1.974}, "iao_charge": 1.3, "iao_charge_in_the_clean_stack": 1.32}, {"atom": "Al132", "bonds_angstrom": {"O164": 1.833, "O236": 1.852, "O186": 1.874, "O198": 1.887, "O178": 1.938}, "iao_charge": 1.31, "iao_charge_in_the_clean_stack": 1.29}, {"atom": "O201", "bonds_angstrom": {"Al254": 1.757, "Al148": 1.86, "Al250": 2.277}, "bond_angles_degrees": [100.6, 117.9, 141.5], "iao_charge": -0.89, "iao_charge_in_the_clean_stack": -0.88}, {"atom": "Al168", "bonds_angstrom": {"O239": 1.727, "O236": 1.777, "O177": 1.784, "O237": 1.803}, "bond_angles_degrees": [100.7, 101.7, 106.6, 107.6, 108.0, 128.9], "iao_charge": 1.31, "iao_charge_in_the_clean_stack": 1.29}, {"atom": "O196", "bonds_angstrom": {"Al169": 1.778, "Al161": 1.904, "Al220": 1.928}, "bond_angles_degrees": [100.5, 112.3, 138.2], "iao_charge": -0.89, "iao_charge_in_the_clean_stack": -0.87}, {"atom": "Al175", "bonds_angstrom": {"O234": 1.799, "O171": 1.816, "O235": 1.817, "O225": 1.822, "O156": 2.27}, "iao_charge": 1.33, "iao_charge_in_the_clean_stack": 1.31}], "distances_across_the_defect_angstrom": {"Si101–Si102": 2.46, "Si101–Al202": 2.94, "Si102–Al202": 2.95}, "new_bonds_angstrom": {"Si101–Si102": 2.46, "O113–Al202": 1.91, "Al161–O233": 1.98, "O166–Al174": 2.22, "O183–Al199": 1.98}, "broken_bonds_angstrom": {"Al132–O201": 2.48, "Al168–O196": 2.7, "Al175–O251": 2.65}, "largest_move_of_a_host_atom_angstrom": {"within 5 Å": 0.9, "beyond": 0.38}, "included_correction_for_periodic_images_eV": 0.0}], "passivated_in_HSE06": [{"charge": "0", "net_spin_moment_mu_B": 0, "atoms": [{"atom": "N256", "bonds_angstrom": {"H257": 1.02, "Si101": 1.804, "Si102": 1.827, "Al202": 1.99}, "bond_angles_degrees": [94.8, 101.1, 102.5, 105.2, 112.6, 136.5], "iao_charge": -0.94}, {"atom": "H257", "bonds_angstrom": {"N256": 1.02}, "iao_charge": 0.31}], "new_bonds_angstrom": {"Si101–N256": 1.8, "Si102–N256": 1.83, "Al202–N256": 1.99, "N256–H257": 1.02}, "largest_move_of_a_host_atom_angstrom": {"within 5 Å": 0.08, "beyond": 0.03}, "included_correction_for_periodic_images_eV": 0.0, "near_atoms_angstrom": {"N256": [-0.35, 0.34, 0.14], "H257": [0.35, -0.34, -0.14], "Si102": [0.47, 1.91, -0.28], "Si101": [-1.93, -0.45, -0.23], "Al202": [-0.47, 0.04, 2.11], "O245": [1.29, -0.24, 2.35], "Si95": [-0.79, -2.09, -1.65], "O112": [-2.37, -0.42, 1.4], "Si94": [2.01, 0.86, -1.85], "O113": [0.77, 2.55, 1.15], "Si86": [0.63, -0.69, -3.05], "O115": [1.0, -2.93, 1.05], "O234": [-0.61, -1.58, 2.97], "O183": [-0.92, 1.46, 2.99], "Al249": [1.14, -2.1, 2.63], "H108": [3.51, -0.51, 0.49], "Si104": [0.46, -3.62, -0.3], "Si93": [-0.68, 3.35, -1.79], "Si97": [3.84, -0.22, -0.94]}}, {"charge": "−1", "net_spin_moment_mu_B": 1, "atoms": [{"atom": "N256", "bonds_angstrom": {"Si101": 1.687, "Si102": 1.695, "Al202": 1.878}, "bond_angles_degrees": [98.3, 113.8, 144.0], "iao_charge": -1.14}, {"atom": "H257", "bonds_angstrom": {"Si97": 1.47}, "iao_charge": -0.06}, {"atom": "Si98", "bonds_angstrom": {"O109": 1.661, "Si90": 2.305, "Si89": 2.333}, "bond_angles_degrees": [110.8, 114.3, 116.0], "iao_charge": 0.52, "iao_charge_in_the_clean_stack": 0.55}, {"atom": "Si97", "bonds_angstrom": {"H257": 1.47, "H108": 1.48, "Si91": 2.309, "Si94": 2.32}, "bond_angles_degrees": [101.7, 104.1, 109.7, 110.4, 110.5, 119.6], "iao_charge": 0.3, "iao_charge_in_the_clean_stack": 0.07}], "new_bonds_angstrom": {"Si97–H257": 1.47, "Si101–N256": 1.69, "Si102–N256": 1.7, "Al202–N256": 1.88}, "broken_bonds_angstrom": {"Si97–Si98": 4.19}, "largest_move_of_a_host_atom_angstrom": {"within 5 Å": 1.08, "beyond": 0.14}, "hirshfeld_spins": {"Si98": 0.52}, "hyperfine_couplings_MHz": [{"atom": "Si98", "isotope": "Si-29", "isotropic": -378.8, "principal_values": [-504.9, -317.5, -314.0]}, {"atom": "Si82", "isotope": "Si-29", "isotropic": -51.9, "principal_values": [-61.8, -47.7, -46.3]}, {"atom": "Si81", "isotope": "Si-29", "isotropic": -41.9, "principal_values": [-51.5, -37.8, -36.4]}, {"atom": "O109", "isotope": "O-17", "isotropic": -18.9, "principal_values": [-37.9, -9.5, -9.1]}], "included_correction_for_periodic_images_eV": 0.05}, {"charge": "−2", "net_spin_moment_mu_B": 0, "atoms": [{"atom": "N256", "bonds_angstrom": {"Si101": 1.693, "Si102": 1.694, "Al202": 1.874}, "bond_angles_degrees": [98.2, 114.2, 143.2], "iao_charge": -1.14}, {"atom": "H257", "bonds_angstrom": {"Si97": 1.47}, "iao_charge": -0.07}, {"atom": "Si97", "bonds_angstrom": {"H257": 1.47, "H108": 1.485, "Si91": 2.311, "Si94": 2.321}, "bond_angles_degrees": [101.9, 103.6, 110.0, 110.1, 110.7, 119.8], "iao_charge": 0.29, "iao_charge_in_the_clean_stack": 0.07}, {"atom": "Si98", "bonds_angstrom": {"O109": 1.732, "Si90": 2.33, "Si89": 2.377}, "bond_angles_degrees": [99.7, 105.6, 108.6], "iao_charge": 0.22, "iao_charge_in_the_clean_stack": 0.55}], "new_bonds_angstrom": {"Si97–H257": 1.47, "Si101–N256": 1.69, "Si102–N256": 1.69, "Al202–N256": 1.87}, "broken_bonds_angstrom": {"Si97–Si98": 4.45}, "largest_move_of_a_host_atom_angstrom": {"within 5 Å": 1.42, "beyond": 0.17}, "included_correction_for_periodic_images_eV": 0.17}], "hydrogen's_vibrations_in_r²SCAN": {"charge": "0", "stretches_with_only_that_bond's_atoms_moving_per_cm": [{"bond": "N256–H257", "length_angstrom": 1.022, "with_H": {"harmonic": 3378, "anharmonic_fundamental": 3211}, "with_D": {"harmonic": 2468, "anharmonic_fundamental": 2379}}]}, "higher_forms_with_the_passivant": {"charge 0": {"r²SCAN": [{"eV_higher": 0.16, "net_spin_moment_mu_B": 0, "new_bonds_angstrom": {"Si101–N256": 1.8, "Si102–N256": 1.81, "Al202–N256": 2.04, "N256–H257": 1.03}}, {"eV_higher": 0.46, "net_spin_moment_mu_B": 0, "new_bonds_angstrom": {"Si94–H257": 1.56, "Si101–N256": 1.71, "Si102–N256": 1.66, "Si102–H257": 1.77, "Al202–N256": 1.92}, "broken_bonds_angstrom": {"Si94–Si102": 3.15}}, {"eV_higher": 0.5, "net_spin_moment_mu_B": 0, "new_bonds_angstrom": {"Si101–N256": 1.7, "Si102–N256": 1.71, "Al158–O239": 2.19, "Al168–O186": 2.04, "Al202–N256": 1.88, "O245–H257": 0.97}, "broken_bonds_angstrom": {"Al132–O186": 2.61, "O245–Al249": 2.29}}, {"eV_higher": 1.03, "net_spin_moment_mu_B": 0, "new_bonds_angstrom": {"Si97–H257": 1.47, "Si101–N256": 1.69, "Si102–N256": 1.7, "Al202–N256": 1.88}, "broken_bonds_angstrom": {"Si97–Si98": 3.89}}, {"eV_higher": 1.18, "net_spin_moment_mu_B": 2, "new_bonds_angstrom": {"Si97–H257": 1.47, "Si101–N256": 1.69, "Si102–N256": 1.7, "Al202–N256": 1.9}, "broken_bonds_angstrom": {"Si97–Si98": 4.2}}, {"eV_higher": 1.37, "net_spin_moment_mu_B": 0, "new_bonds_angstrom": {"Si94–H257": 1.63, "Si97–H257": 1.6, "Si101–N256": 1.7, "Si102–N256": 1.69, "Al202–N256": 1.89}}]}, "charge −1": {"r²SCAN": [{"eV_higher": 1.12, "net_spin_moment_mu_B": 1, "new_bonds_angstrom": {"Si94–H257": 1.6, "Si101–N256": 1.69, "Si102–N256": 1.7, "Al202–N256": 1.88}}]}, "charge −2": {"r²SCAN": [{"eV_higher": 0.81, "net_spin_moment_mu_B": 0, "new_bonds_angstrom": {"Si94–H257": 1.55, "Si101–N256": 1.69, "Si102–N256": 1.71, "Al202–N256": 1.86}, "broken_bonds_angstrom": {"Si81–Si94": 2.77, "O112–Al202": 2.4}}]}}, "run_times": ["r²SCAN relaxation in our DFT code, 13 runs (254 to 255 atoms): 63 to 244 s each on 16 vCPUs (AMD EPYC, AMD EPYC 9755, Intel Xeon).", "search of the defect's forms with the learned potential PET-MAD, 4 runs (254 to 256 atoms): 295 to 728 s each on 16 vCPUs (AMD EPYC, Intel Xeon).", "r²SCAN single point with a search for lower states in our DFT code, 2 runs (254 to 255 atoms): 123 to 296 s each on 16 vCPUs (AMD EPYC).", "r²SCAN rough single points on the proposed forms in our DFT code, 12 runs (254 to 256 atoms): 35 to 277 s each on 16 vCPUs (AMD EPYC, AMD EPYC 9755, Intel Xeon 6975P-C).", "relaxations with a learned potential, and not DFT, 8 runs (254 to 256 atoms): 8 to 23 s each on one shared H100.", "HSE06 relaxation in our DFT code, 2 runs (254 to 255 atoms): 289 to 340 s each on 16 vCPUs (AMD EPYC).", "HSE06 single point with a search for lower states in our DFT code (255 atoms): 433 s on 32 vCPUs (AMD EPYC).", "HSE06 single point with a search for lower states in our DFT code, 4 runs (254 to 256 atoms): 32 to 36 s each on one H100.", "HISS single point with a search for lower states in our DFT code, 2 runs (254 to 255 atoms): 512 to 1,202 s each on 32 vCPUs (AMD EPYC, AMD EPYC 9755).", "TASK single point with a search for lower states in our DFT code, 2 runs (254 to 255 atoms): 87 to 275 s each on 16 vCPUs (AMD EPYC, AMD EPYC 9755).", "r²SCAN relaxation in our DFT code, 26 runs (255 to 256 atoms): 11 to 19 s each on one H100.", "r²SCAN single point with a search for lower states in our DFT code, 4 runs (256 atoms): 11 to 13 s each on one H100.", "HSE06 relaxation in our DFT code, 3 runs (256 atoms): 14 to 24 s each on one H100.", "HISS single point with a search for lower states in our DFT code, 3 runs (256 atoms): 48 to 49 s each on one H100.", "TASK single point with a search for lower states in our DFT code, 3 runs (256 atoms): 11 to 13 s each on one H100.", "r²SCAN displacements of hydrogen in our DFT code (256 atoms): 313 s on 16 vCPUs (AMD EPYC 9755)."]}